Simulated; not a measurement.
{"formula": "Sc3Rh5Pd2P2", "space_group": "I4/mmm", "property": "optical response and colour of a metal", "method": {"name": "r²SCAN", "program": "dft", "known_error": "In our tests on 21 metals, its reflectance near 633 nm missed the measured one by 4 percentage points in the median, but by 19 to 28 in copper, TiN and AuAl₂, and in an earlier test by 38 in VN."}, "notes": ["The spectrum is that of independent particles, without local fields or spin–orbit coupling. The free electrons' damping isn't calculated, but taken as 0.1 eV. The transitions between bands are smeared by 0.1 eV, and their lifetimes, which would smooth peaks and dips, are left out.", "A reflectance is a flat surface's at normal incidence, and the colour is that of its mirror reflection in daylight. They and ε are means over polarisations. The film is free-standing and has that mean ε, and the sunlight is AM1.5G. The sphere is far smaller than the wavelength, and a value for a range is a mean over photon energy. The dip is the lowest clear local minimum from 390 to 750 nm, and its place is only rough.", "The lowest plasmon is taken as the first energy at which ε₁ rises through zero with an ε₂ under 2, or under 5 if that zero is sharp. The strongest peak of energy loss can lie far higher. Over 8 eV ε₁ often grazes zero, so the plasmon can be many eV wide, and another zero could have counted. Its energy hasn't been tested against measurement."], "values": {"unscreened_plasma_energy_of_free_electrons_eV": 3.68, "least_unscreened_plasma_energy_over_polarisations_eV": 3.07, "polarisation_of_plasmon_and_onset": "across c", "lowest_plasmon_eV": 8.21, "interband_onset_eV": null, "reflectance_percent": {"450 nm": 51, "550 nm": 56, "633 nm": 56, "650 nm": 55}, "permittivity_at_633_nm": {"ε1": 4.8, "ε2": 23}, "dip_in_reflectance": {"wavelength_nm": 460, "reflectance_percent": 51}, "interband_ε2": {"0.5 eV": 47, "0.75 eV": 34, "1 eV": 33, "1.25 eV": 24, "1.5 eV": 22, "2 eV": 23, "3 eV": 19, "5 eV": 7.5}, "colour_CIELAB": {"L*": 79, "a*": -1, "b*": 4, "C*": 4}, "sunlight_absorbed_by_an_opaque_piece_percent": 43, "daylight_through_a_10_nm_film_percent": 20, "width_of_hyperbolic_range_eV": 0.0, "absorption_of_a_small_sphere_in_water_um2_per_um3": {"400 to 700 nm": 13, "700 to 1350 nm": 5.2}, "mean_interband_ε2_from_800_to_2500_nm": 30}, "structure": {"cell": {"a": 3.855, "c": 25.209}, "sites": [["Sc", "2a", 0, 0, 0], ["Sc", "4e", 0, 0, 0.1662], ["Rh", "2b", 0, 0, 0.5], ["Rh", "8g", 0, 0.5, 0.082], ["Pd", "4e", 0, 0, 0.2759], ["P", "4e", 0, 0, 0.3681]], "relaxed_in": "r²SCAN", "starting_structure": "a calculated one from the Alexandria database"}, "ground_state": {"method": "r²SCAN", "program": "dft", "energy_above_hull_meV_per_atom": 41, "magnetic_order": "none"}, "notes_on_the_results": {"notes": ["The free electrons' plasma energy is 3.68 eV (3.9 across c and 3.1 along c). The plasmon is given for light polarised across c, where the crystal conducts best. That polarisation's ε₁ first rises through zero at 1.33 eV, but with an ε₂ of 24 that is too damped to count as a plasmon. The lowest zero that is sharp, or has little loss, is the plasmon at 8.21 eV.", "For light polarised across c, the ε₂ of the transitions between bands is already over 1 at 0.3 eV, the lowest energy that is looked at, so no onset is given. A clear window, in which it stays under 1 just above the plasmon, is looked for only where the plasmon lies under 5 eV.", "At 633 nm, by axis, ε is −2.5 + 23i across c and 19 + 22i along c. Depending on the polarisation, it reflects 58% across c and 51% along c, a contrast of 7 points.", "The absorption of a small sphere of it in water has no strong, clear peak between 0.5 and 5 eV, but rises to 70 μm² per μm³ by 5 eV. The sphere's plasmon needs ε₁ near −3.5 and a small ε₂.", "From 1.75 eV to 2.64 eV, ε₁ is negative for one polarisation and positive for another, and that is the widest of several such stretches. But to count as hyperbolic it has to be larger in size than ε₂ in both, and no such range is 0.05 eV wide. Within that stretch it comes nearest at 2.40 eV, where ε is −3.6 + 16i across c and 10 + 30i along c."]}, "run_times": {"this_property": ["r²SCAN single point with independent-particle optics (12 atoms, 324 k-points, 162-point k-mesh for the optics, 191 bands, k·p interpolation between the k-points): 4.8 min on 4 vCPUs (Intel Xeon)."]}}